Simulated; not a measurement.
{"formula": "ZnIn2GeO6", "space_group": "R3", "property": "refractive index and optical absorption", "method": {"name": "r²SCAN by independent particles, moved to HSE06's gap, without excitons, local fields, phonons or spin–orbit coupling", "program": "dft", "known_error": "In our tests on 54 crystals with direct gaps over 1.2 eV, it missed the refractive index measured below the gap by 3% on average, while Abbe numbers were about a quarter too high, and absorption near the edge was often only half the measured."}, "notes": ["The onsets share the error of HSE06's gap. In our tests on 31 oxides and halides of Zn, Cd, Ga, In, Ge, Sn or Sb, HSE06's gap was nearly always narrower than the measured one, by 0.55 eV on average.", "The remaining notes are on the crystal's structure and ground state.", "The gap of an oxide of Zn, Cd, In or tetravalent Sn in r²SCAN is often half the real one."], "structure": {"cell": {"a": 5.274, "c": 13.934}, "sites": [["Zn", "3a", 0, 0, 0], ["In", "3a", 0, 0, 0.2237], ["In", "3a", 0, 0, 0.7317], ["Ge", "3a", 0, 0, 0.5191], ["O", "9b", 0.0188, 0.726, 0.6114], ["O", "9b", 0.0468, 0.34, 0.1192]], "relaxed_in": "r²SCAN", "starting_structure": "a calculated one from the Alexandria database"}, "values": {"refractive_index_at_long_wavelengths": 1.98, "electronic_permittivity": 3.92, "refractive_index_at_589_nm": 2.02, "refractive_index_at_589_nm_by_polarisation": {"across c": 2.04, "along c": 1.99}, "birefringence_at_long_wavelengths": 0.044, "birefringence_at_589_nm": 0.045, "abbe_number": 30, "onset_of_direct_absorption_at_1_per_μm_eV": 3.65, "onset_above_band_gap_eV": 0.41, "onset_of_direct_absorption_at_10_per_μm_eV": 4.55, "direct_absorption_at_589_nm_per_μm": 0, "efficiency_of_an_ideal_solar_cell_0.5_μm_thick_by_direct_absorption_percent": 0.8}, "ground_state": {"method": "r²SCAN", "program": "dft", "energy_above_hull_meV_per_atom": 45, "magnetic_order": "none"}, "notes_on_the_results": {"notes": ["Every transition is moved up by 1.07 eV, which makes the least direct gap 3.35 eV, as in HSE06. The band gap in HSE06 is 3.23 eV, and without phonons nothing is absorbed between the two.", "The transition across r²SCAN's least direct gap, at Γ, is weak: its Kane energy 2|p|²/m is 0.21 eV, as a mean over polarisations (0.32 across c and 0.00 along c). That is summed over the 2 transitions within about 0.03 eV of the lowest. The first transition at that point whose mean Kane energy is 1 eV or more lies 0.26 eV higher.", "Some polarisation reaches 1 per μm at 3.62 eV, and at 3.78 eV all of them do, a spread of 0.16 eV. By axis, it is first reached at 3.62 eV across c and 3.78 eV along c.", "Up to 10 eV, the mean ε₂, smoothed by 0.1 eV, has a peak of 3.6 at 7.9 eV."]}, "run_times": {"this_property": ["HSE06 single point with band energies (10 atoms, 98 k-points, bands at 3 k-points): 19 s on 16 vCPUs (AMD EPYC).", "r²SCAN single point with independent-particle optics (10 atoms, 162 k-points, 81-point k-mesh for the optics, 71 bands, k·p interpolation between the k-points): 23 s on 4 vCPUs (AMD EPYC).", "r²SCAN single point with independent-particle optics (10 atoms, 162 k-points, 1 k-point for the optics, 15 empty bands): 13 s on 4 vCPUs (AMD EPYC).", "Together these used 7.5 vCPU-minutes."]}}